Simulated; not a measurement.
{"formula": "Mg2PtZn6", "space_group": "C2/m", "property": "electric field gradients and quadrupole couplings", "method": {"name": "r²SCAN", "program": "dft", "known_error": "These runs use's own PAW data, which differ from the ground state's."}, "notes": ["The gradients are for atoms at rest. Vzz is the tensor's principal value of largest size. A coupling is the size of eQVzz/h, for the isotope's tabulated quadrupole moment Q (Stone, IAEA, INDC(NDS)-0833, 2021). A site's number counts its element's sites in the structure's order.", "Spin–orbit coupling is left out, which can move the gradients at and beside Pt. In our tests it moved some heavy elements' by next to nothing, and Bi's in Bi₂Se₃ by over half.", "We haven't compared a gradient at Pt with measurement, so the known error doesn't cover it."], "caution": "Some of these results are doubtful; see the notes after them.", "values": {"sites": {"Mg": {"Vzz_1e21_V_per_m2": 1.4, "asymmetry": 0.11, "isotope": "25Mg", "quadrupole_coupling_size_MHz": 6.72, "highest_NQR_line_MHz": 2.01}, "Pt": {"Vzz_1e21_V_per_m2": -17.9, "asymmetry": 0.66, "Vzz_axis": "at 29° to its shortest bond (to Zn)"}, "Zn1": {"Vzz_1e21_V_per_m2": -2.77, "asymmetry": 0.88, "isotope": "67Zn", "quadrupole_coupling_size_MHz": 8.17, "highest_NQR_line_MHz": 2.2}, "Zn2": {"Vzz_1e21_V_per_m2": -5.83, "asymmetry": 0.73, "isotope": "67Zn", "quadrupole_coupling_size_MHz": 17.2, "highest_NQR_line_MHz": 4.76}}}, "structure": {"cell": {"a": 8.903, "b": 4.977, "c": 6.531, "beta": 99.58}, "sites": [["Mg", "4i", 0.3339, 0, 0.9137], ["Pt", "2a", 0, 0, 0], ["Zn", "4i", 0.1925, 0, 0.3846], ["Zn", "8j", 0.0737, 0.2512, 0.6874]], "relaxed_in": "r²SCAN", "starting_structure": "a calculated one from the Alexandria database"}, "ground_state": {"method": "r²SCAN", "program": "dft", "energy_above_hull_meV_per_atom": 67, "magnetic_order": "none"}, "notes_on_the_results": {"notes": ["By Löwdin's projections in the DFT code, Pt's d orbitals hold 9.41 electrons, and dxy + dx²−y² − (dxz + dyz)/2 − dz² is +0.06, with z along the axis of Vzz. These counts move charge from anions to cations, so they compare only between sites with like neighbours, and to about 0.03 electron. A positive imbalance makes Vzz more positive, but uneven p orbitals, which aren't counted, often outweigh it.", "The gradient at Pt is what is left of large parts that cancel.", "At Mg, Zn1 and Zn2, a coarser mesh of k-points may change the gradient by up to a quarter, or by 0.04 × 10²¹ V/m² where it is small.", "Where the asymmetry is near 1, Vzz's sign and axis say little.", "The remaining notes are on the crystal's structure and ground state.", "Started from a learned potential's guess instead, DFT relaxes the crystal into another form, with space group C2/m and 15.78 Å³ per atom, which is 6 meV per atom lower, and which the energy above the hull doesn't count."]}, "run_times": {"this_property": ["r²SCAN single point with electric field gradients (9 atoms, 2,890 k-points): 55 s on 16 vCPUs (Intel Xeon).", "r²SCAN single point with electric field gradients on a coarser k-mesh as a check (9 atoms, 1,352 k-points): 57 s on 4 vCPUs (Intel Xeon).", "r²SCAN single point (9 atoms, 600 k-points): 14 s on 16 vCPUs (AMD EPYC).", "Together these used 22 vCPU-minutes."]}}